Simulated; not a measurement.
{"material": "amorphous Si₃₀Ge₁₂Te₅₈", "nominal_atomic_percent": {"Ge": 12.0, "Si": 30.0, "Te": 58.0}, "how_its_cells_were_made": "A learned potential (a NEP) cooled 6 melts of about 100 atoms (starting temperature 1200 K) at 0.7 K/ps, under 0.3 GPa, and another, PET-MAD, annealed them. VASP, in r²SCAN+rVV10 without spin, then relaxed each glass's atoms and volume at 0 K. The melts were cooled under a load, which was chosen to bring six trial glasses near their measured densities. So fast a quench leaves more disorder than a real glass has, and the composition may really crystallise or unmix.", "cell": "Number 1 of 6. One cell's values scatter about the glass's.", "atoms_in_the_cell": {"Ge": 12, "Si": 30, "Te": 58}, "structure": {"method": "A learned potential's quench, last relaxed in r²SCAN+rVV10 by our DFT code.", "cubic_cell_side_angstrom": 14.911, "positions_angstrom": {"Ge": [[13.63, 9.11, 8.24], [8.5, 6.05, 3.37], [5.33, 3.58, 2.56], [7.6, 7.21, 14.0], [14.26, 0.31, 4.3], [9.52, 14.63, 14.5], [0.43, 7.63, 13.12], [10.2, 2.05, 0.63], [11.77, 12.91, 6.27], [1.08, 13.89, 3.08], [10.14, 10.55, 9.37], [3.3, 2.37, 3.22]], "Si": [[13.15, 9.16, 1.29], [9.8, 8.21, 8.75], [14.6, 12.63, 1.58], [3.73, 3.57, 6.54], [1.28, 3.6, 10.16], [1.26, 12.29, 6.67], [8.09, 10.41, 12.17], [6.74, 0.18, 1.51], [13.07, 2.9, 9.45], [7.76, 6.86, 11.6], [2.79, 12.9, 10.08], [2.22, 12.19, 4.4], [0.94, 12.49, 13.07], [13.71, 5.43, 1.51], [3.99, 5.91, 11.36], [9.77, 1.22, 9.33], [1.98, 9.21, 9.75], [5.46, 6.47, 14.84], [12.99, 3.32, 2.17], [12.68, 2.07, 7.25], [8.36, 7.65, 6.98], [1.52, 3.9, 3.55], [2.72, 0.4, 2.01], [2.87, 13.84, 13.54], [8.86, 12.63, 9.55], [8.04, 9.53, 5.63], [14.43, 2.69, 3.88], [12.69, 12.26, 2.85], [4.67, 14.03, 1.93], [0.32, 10.39, 1.39]], "Te": [[11.83, 14.57, 3.42], [3.38, 1.29, 5.55], [3.84, 14.76, 11.41], [0.34, 12.76, 10.64], [7.05, 8.94, 10.37], [12.87, 2.28, 14.75], [5.65, 5.83, 3.98], [7.42, 9.77, 14.49], [6.27, 4.92, 10.88], [10.95, 2.93, 10.8], [8.58, 3.7, 14.33], [9.61, 6.23, 0.38], [11.21, 10.81, 1.41], [14.61, 9.1, 10.89], [7.28, 1.94, 3.22], [4.13, 7.73, 13.06], [10.08, 6.56, 10.64], [5.87, 7.25, 7.15], [12.77, 8.21, 13.87], [1.29, 9.57, 7.28], [11.84, 7.37, 7.24], [13.79, 13.34, 14.21], [1.58, 10.13, 14.08], [12.52, 11.52, 8.63], [4.75, 12.68, 4.08], [10.59, 10.51, 11.95], [2.31, 4.28, 12.35], [13.3, 3.98, 5.71], [6.2, 4.05, 6.45], [2.84, 6.89, 9.28], [10.27, 1.57, 6.86], [8.44, 8.74, 3.3], [7.06, 0.84, 13.98], [7.75, 13.7, 7.56], [9.52, 5.66, 6.06], [9.17, 11.8, 5.68], [3.46, 13.15, 7.71], [14.85, 1.54, 10.64], [14.36, 5.11, 9.29], [4.39, 12.4, 0.03], [7.29, 1.06, 9.54], [1.81, 9.86, 3.34], [2.15, 5.31, 5.57], [10.64, 3.24, 2.99], [12.73, 7.28, 2.92], [12.95, 5.25, 13.99], [2.15, 1.1, 14.59], [3.73, 10.66, 10.84], [8.53, 13.36, 1.79], [7.17, 12.65, 11.47], [10.81, 14.08, 10.35], [13.28, 11.09, 4.98], [1.31, 5.28, 1.43], [4.84, 4.03, 0.03], [3.52, 3.2, 9.02], [5.83, 10.1, 6.78], [14.25, 0.04, 6.92], [4.72, 7.7, 1.93]]}}, "density": {"method": "The volume that VASP's r²SCAN+rVV10 gave after the learned potential's quench.", "known_error": "It was about 4% under the measured density in 32 chalcogenide glasses and films.", "g_per_cm3": 4.57}, "thermal_conductivity": {"method": "Calculated by the harmonic theory of Allen and Feldman, in r²SCAN+rVV10 without spin, by our plane-wave PAW DFT code. That relaxed the cell's atoms again at its volume, to 0.003 eV/Å, and found its force constants by perturbation theory, at 300 eV and Γ. They were interpolated to 4×4×4 wavevectors. The long-ranged forces of the Born charges are left out in this cell, where the filled and empty levels at that k-point, which may be a defect's, lie within 0.5 eV, and the levels there are smeared by 0.05 eV. A mode's diffusivity sums its couplings to the others by the heat flux, and we gave that sum's delta function a Gaussian's standard deviation of 0.36 meV, which is four spacings of the lower half of the modes. The modes have Bose–Einstein statistics, and the structure is frozen at every temperature. Anharmonicity, the long free paths of sound waves, any electrons' heat and a film's interfaces are left out.", "known_error": "It usually reads low, and it failed its check on changes. For about 35 chalcogenide glasses and films at room temperature, it gave a median of about 0.75 of the measured value, and 0.6 to 1.15 for eight in ten. Most bulk selenides read about 0.7, as did Ge₂Sb₂Te₅, the best-measured film, while one laboratory's films and two Te-rich glasses mostly read high. It followed the changes among bulk Ge–Ga–Se glasses, but among like tellurides it did worse than assuming none. Other temperatures are unchecked, and many such glasses soften or crystallise below 600 K.", "at_300_k_w_per_m_k": 0.126, "along_x_y_and_z_at_300_k_w_per_m_k": [0.126, 0.132, 0.12], "by_temperature_w_per_m_k": {"100 K": 0.115, "150 K": 0.121, "200 K": 0.124, "250 K": 0.125, "300 K": 0.126, "400 K": 0.127, "500 K": 0.128, "600 K": 0.128}}, "run_times": ["r²SCAN+rVV10 relaxation, perturbation theory and Allen–Feldman sums in our DFT code (100 atoms): 911 s on 16 vCPUs (AMD EPYC)."]}